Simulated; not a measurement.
{"formula": "SrAlGeF", "space_group": "P4/nmm", "property": "lattice thermal conductivity", "of": {"temperature_K": 300}, "method": {"name": "the phonons' Boltzmann equation with three-phonon, four-phonon and isotope scattering but none by electrons, and wave-like tunnelling between branches, on forces from r²SCAN", "program": "The DFT code, phono3py 4.13 and FourPhonon 1.3, with our own scripts for the force constants", "known_error": "In our test of r²SCAN near 300 K on 44 crystals that are bonded in three dimensions, it lay typically 13% above single crystals' measured values and 50% above polycrystals', and one in ten was off by a factor of 2. None of those was a metal or a magnet, or held hydrogen."}, "notes": ["The crystal is taken as perfectly ordered, and any mixing of its elements on one kind of site, as in a solid solution, would usually lower the conductivity, and greatly if their masses differ widely.", "The conductivity is a mean over directions, for the perfect lattice as it is at 0 K, whether or not that survives to this temperature.", "The force constants were fitted to the forces in 90 randomly displaced supercells, without the long-range forces of Born charges, which need a gap.", "In r²SCAN the crystal has no gap, or one of under 0.1 eV. Heat that electrons carry, which is most of a good metal's, is left out, and so is their scattering of phonons. In our test, InAs, InSb and black phosphorus, whose calculated gaps are under 0.1 eV, came within 13% of their measured conductivities. Cu, TiC and θ-TaN came within 15% of the lattice's part in published calculations that have that scattering, but W was 4 times as high. Al was about 2 to 3.5 times as high as published even without it. TiN, HfN, TaC and NbC, which were checked for their high values, were 4 to 9 times as high as published lattice parts.", "The strongest bonds set the cubic forces' share, which says little of a loosely held atom.", "The carriers' medians are weighted by the heat that each mode carries, and that of the free path needn't be the product of the other two. These medians follow whichever modes still carry the heat, so more scattering can raise them.", "The carriers' speed along a direction is only its part that way, and the figures that name no direction are of the mean.", "Branches are counted from the lowest at each wavevector.", "The phonons' mesh has 1,183 wavevectors, and a listed mode's share of the heat is that of all its equivalent wavevectors together. The modes nearest Γ also stand for the longer waves that the mesh misses, so their shares, and those of the lowest frequencies, depend on the mesh.", "Tunnelling between branches is in the conductivity, and is left out of the shares of the heat and of the medians.", "The heat capacity and the diffusivity too are the vibrations' alone.", "The supercells' electrons are smeared by 0.2 eV, which weakens any anomaly that comes from the Fermi surface.", "Wavevectors q are in the reciprocal axes of the conventional cell."], "caution": "The crystal's structure or ground state is in some doubt; see the notes after the results.", "structure": {"origin_choice": 2, "cell": {"a": 4.107, "c": 9.396}, "sites": [["Sr", "2c", 0.25, 0.25, 0.3519], ["Al", "2a", 0.75, 0.25, 0], ["Ge", "2c", 0.25, 0.25, 0.8327], ["F", "2b", 0.75, 0.25, 0.5]], "relaxed_in": "r²SCAN", "starting_structure": "a calculated one, made by putting other elements into a structure from the Materials Project or the Crystallography Open Database and relaxing it with the learned potential PET-OMat"}, "values": {"conductivity_W_per_m_K": 6.5, "conductivity_by_axis_W_per_m_K": {"a": 8.1, "b": 8.1, "c": 3.4}, "isotopically_pure_conductivity_W_per_m_K": 6.6, "conductivity_in_100_nm_grains_W_per_m_K": 4.7, "conductivity_by_axis_within_one_100_nm_grain_W_per_m_K": {"a": 6.1, "b": 6.1, "c": 1.9}, "frequency_below_which_heat_is_carried_in_100_nm_grains_cm-1": {"50%": 93, "90%": 264}, "percent_of_heat_by_the_lowest_three_branches_in_100_nm_grains": 46, "lattice_thermal_diffusivity_mm2_per_s": 3.4, "isochoric_heat_capacity_MJ_per_m3_K": 1.92, "heat_carriers": {"median_free_path_nm": 15, "median_speed_km_per_s": 2.3, "median_lifetime_ps": 7.4, "percent_of_heat_capacity_that_carries_half_the_heat": 3.5}, "heat_carriers_along_the_best_direction": {"median_speed_km_per_s": 1.8, "median_lifetime_ps": 6.2, "percent_of_heat_capacity_that_carries_half_the_heat": 3.2}, "heat_carriers_along_the_worst_direction": {"median_speed_km_per_s": 1.9, "median_lifetime_ps": 27, "percent_of_heat_capacity_that_carries_half_the_heat": 0.24}, "frequency_below_which_heat_is_carried_cm-1": {"50%": 71, "90%": 250}, "percent_of_heat_by_frequency_cm-1": {"0 to 50": 36, "50 to 100": 30, "100 to 150": 17, "150 to 200": 2, "200 to 250": 5, "250 to 300": 7, "over 300": 3}, "percent_of_heat_by_branch": {"1": 19, "2": 17, "3": 21, "4": 4, "5": 5, "6": 5, "7 to 24": 28}, "modes_that_carry_the_most_heat": [{"branch": 3, "at": "q = (1/13, 0, 0)", "equivalent_wavevectors": 4, "frequency_cm-1": 32, "speed_km_per_s": 5.0, "lifetime_ps": 75, "percent_of_heat": 5.2}, {"branch": 3, "at": "q = (0, 0, 1/7)", "equivalent_wavevectors": 2, "frequency_cm-1": 21, "speed_km_per_s": 4.1, "lifetime_ps": 170, "percent_of_heat": 3.0}, {"branch": 1, "at": "q = (1/13, 0, 1/7)", "equivalent_wavevectors": 8, "frequency_cm-1": 21, "speed_km_per_s": 2.5, "lifetime_ps": 88, "percent_of_heat": 2.4}, {"branch": 3, "at": "q = (1/13, 0, 1/7)", "equivalent_wavevectors": 8, "frequency_cm-1": 39, "speed_km_per_s": 4.7, "lifetime_ps": 24, "percent_of_heat": 2.4}, {"branch": 2, "at": "q = (1/13, 1/13, 0)", "equivalent_wavevectors": 4, "frequency_cm-1": 29, "speed_km_per_s": 3.1, "lifetime_ps": 100, "percent_of_heat": 2.3}, {"branch": 1, "at": "q = (1/13, 0, 0)", "equivalent_wavevectors": 4, "frequency_cm-1": 16, "speed_km_per_s": 2.6, "lifetime_ps": 76, "percent_of_heat": 1.5}, {"branch": 3, "at": "q = (1/13, 1/13, 0)", "equivalent_wavevectors": 4, "frequency_cm-1": 41, "speed_km_per_s": 4.5, "lifetime_ps": 31, "percent_of_heat": 1.4}, {"branch": 2, "at": "q = (1/13, 1/13, 1/7)", "equivalent_wavevectors": 8, "frequency_cm-1": 33, "speed_km_per_s": 3.1, "lifetime_ps": 39, "percent_of_heat": 1.4}], "heat_capacity_weighted_anharmonic_linewidth_percent_of_frequency": 1.4, "cubic_forces_at_classical_thermal_displacements_percent_of_harmonic": 20, "four_phonon_percent_of_heat_carrying_phonons_scattering": 8, "tunnelling_percent_of_conductivity": 2}, "ground_state": {"method": "r²SCAN", "program": "dft", "energy_above_hull_meV_per_atom": 0, "magnetic_order": "none"}, "notes_on_the_results": {"notes": ["The conductivity would be 10% higher without four-phonon scattering, and 4% lower in the relaxation-time approximation.", "Our own correction for the longest sound waves, which phono3py's mesh samples poorly, gives 9% of the conductivity.", "The grains' walls are taken to scatter every phonon. The conductivity in grains includes 0.14 W/(m K) of tunnelling, which was calculated again with the walls' scattering added to the modes' widths. The values by axis within one grain include tunnelling.", "By the fitted force constants, the lowest optical mode at Γ is 79 cm⁻¹, moving the atoms mostly perpendicular to c, with 40% of its kinetic energy on Sr, 34% on Ge and 17% on Al; and the lowest mode of the waves that double the cell, at Z, is 47 cm⁻¹, moving the atoms mostly perpendicular to c, with 77% of its kinetic energy on Sr and 15% on F. A mode can be low because its atoms are heavy, so these shares needn't show which atom is held most loosely.", "A separate calculation of its harmonic spectrum, by frozen waves, found no imaginary mode at its own wavevectors.", "The remaining notes are on the crystal's structure and ground state.", "The ground state's bands, in r²SCAN, touch or overlap only slightly, and that functional can close a real gap."]}, "run_times": {"this_property": ["Drawing of randomly displaced supercells: 1 s on 4 vCPUs (AMD EPYC).", "r²SCAN single point, 94 runs: from 11 s (24 atoms, 45 k-points) to 53 s (40 atoms, 4×4×4 k-mesh) on 16 vCPUs (AMD EPYC), summing to 35 min.", "phono3py and FourPhonon, phonon Boltzmann transport with three-phonon scattering and randomly sampled four-phonon processes, after a fit of force constants to given forces (8 atoms, 1,183 three-phonon q-points): 2.2 min on 16 vCPUs (AMD EPYC).", "Together these used 9.8 vCPU-hours."]}}